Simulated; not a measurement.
{"formula": "Mn3Fe", "space_group": "Cmmm", "property": "altermagnetism and spin splitting", "method": {"name": "r²SCAN", "program": "dft", "known_error": "Its classing of a given order agreed with a second analysis for all 137 antiferromagnets in our tests, so it is as sure as the calculated order and structure."}, "notes": ["The remaining notes are on the crystal's structure and ground state.", "r²SCAN puts the magnetic metals Cr, Fe and Co too low in energy beside many of their compounds, so one that has been made can seem unstable, most of all where that element is among its competing phases.", "r²SCAN can give a metal moments that are too large, or that the real one lacks, and can choose the wrong order.", "r²SCAN's large moments on Mn made several metals' volumes over 5% too large in our tests."], "caution": "The crystal's structure or ground state is in some doubt; see the notes after the results.", "values": {"is_altermagnet": false, "largest_spin_moment_within_a_sphere_μB": 3.5}, "structure": {"cell": {"a": 5.342, "b": 7.576, "c": 2.67}, "sites": [["Mn", "2a", 0, 0, 0], ["Mn", "4f", 0.25, 0.25, 0.5], ["Fe", "2b", 0.5, 0, 0]], "relaxed_in": "r²SCAN", "starting_structure": "a calculated one from the Alexandria database"}, "ground_state": {"method": "r²SCAN", "program": "dft", "energy_above_hull_meV_per_atom": 93, "magnetic_order": "antiferromagnetic"}, "notes_on_the_results": {"notes": ["In the calculated order, spins are opposed in half of the Fe–Mn2 pairs at 2.67 Å and in half of the Mn1–Mn2 pairs at 2.67 Å. An element's sites are numbered as they come in the structure. The real crystal's pattern can be another.", "It isn't an altermagnet, since a translation takes one spin's atoms to the other's, which makes the two spins' bands the same at every k-point. None of the orders that were searched is one.", "The remaining notes are on the crystal's structure and ground state.", "Another structure of this formula, one built by analogy with a form of FeNi₃, in space group P4/mmm, lies 43 meV per atom below the crystal.", "In its magnetic order, a distortion shifts atoms by up to 0.06 Å, which is averaged out in the structure that is given."]}}